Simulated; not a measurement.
{"formula": "CaPd2Ag4", "space_group": "I4/mmm", "property": "relaxed structure and formation energy", "method": {"name": "r²SCAN", "program": "dft", "known_error": "On alloys and other crystals with few anions or none in our tests, it missed measured formation enthalpies by 0.05 eV per atom and volumes by 1.5% on average. Its competing phases and elements may have used any of our builds. Put on one zero, their energies agreed within 0.13 meV per atom in nine of ten, but about one magnetic run in fifty ended in another state."}, "notes": ["A learned potential took the relaxation's first steps, and DFT finished it. No distortion of lower symmetry was looked for, except any that an order of spins or orbitals brings, so the crystal may be unstable against one.", "The hull is built from a list of measured and predicted phases of these elements, in the same method. Most of those were relaxed by a learned potential and then loosely by DFT, which in a few left the potential's cell as it was.", "In our tests the cohesive energies of 22 transition metals missed by 0.4 eV per atom on average, and a compound carries its elements' errors in proportion.", "The states at the Fermi level are averaged over about 0.1 eV.", "The formation energy is relative to fcc Ca, fcc Pd (ferromagnetic in r²SCAN, unlike the real metal; the moments lower that metal by about 10 meV per Pd atom) and fcc Ag.", "Our list of phases has no other structure of this formula, so none was compared."], "structure": {"cell": {"a": 6.912, "c": 5.42}, "sites": [["Ca", "2a", 0, 0, 0], ["Pd", "4d", 0, 0.5, 0.25], ["Ag", "8h", 0.301, 0.301, 0]], "relaxed_in": "r²SCAN", "before_relaxation": {"source": "a calculated one from the Alexandria database", "space_group": "I4/mmm", "cell": {"a": 6.969, "c": 5.504}, "sites": [["Ca", "2a", 0, 0, 0], ["Pd", "4d", 0, 0.5, 0.25], ["Ag", "8h", 0.3005, 0.3005, 0]]}}, "values": {"formation_energy_eV_per_atom": -0.236, "energy_above_hull_meV_per_atom": 71, "cohesive_energy_eV_per_atom": 3.35, "band_gap_eV": 0.0, "states_at_fermi_level_per_eV_per_atom": 0.31, "unenhanced_sommerfeld_coefficient_mJ_per_K2_per_mol_of_atoms": 0.72, "density_g_per_cm3": 8.78, "volume_Å3_per_atom": 18.49, "magnetic_order": "none", "dimensions_of_bonding": 3, "is_polar": false, "nearest_neighbours_Å": {"Pd–Pd": 2.71, "Ag–Ag": 2.75, "Ca–Ag": 2.94}, "neighbours": {"Ca": "12 Ag (4 at 2.94 and 8 at 3.34 Å)", "Pd": "2 Pd at 2.71 Å and 8 Ag at 2.84 Å", "Ag": "4 Ag (2 at 2.75 and 2 at 2.89 Å), 4 Pd at 2.84 Å and 3 Ca (1 at 2.94 and 2 at 3.34 Å)"}, "shortest_distances_of_other_pairs_Å": {"Ca–Pd": 3.71}, "lowest_mixture_of_other_formulas": [{"formula": "Ag", "share_of_atoms": 0.571}, {"formula": "CaPd2", "space_group": "Fd-3m", "share_of_atoms": 0.429, "formation_energy_eV_per_atom": -0.716, "structure_is_from": "the Materials Project"}], "energy_above_that_mixture_meV_per_atom": 71}, "notes_on_the_results": {"notes": ["No lower state came from starting with parallel spins."]}, "run_times": {"relaxation_and_ground_state": ["The learned potential PET-MAD, first guess at the structure, which DFT may not use (7 atoms): 15 s on 4 vCPUs (AMD EPYC).", "r²SCAN single point, 5 runs (7 atoms): from 8 s (256 k-points, light settings) to 16 s (9×9×9 k-mesh) on 4 vCPUs (AMD EPYC), summing to 57 s.", "r²SCAN relaxation (7 atoms, 7×7×7 k-mesh, 4 steps): 16 s on 4 vCPUs (AMD EPYC).", "r²SCAN relaxation (7 atoms, 9×9×9 k-mesh, 4 steps): 9 s on 16 vCPUs (AMD EPYC).", "r²SCAN single point with band energies (7 atoms, 320 k-points, bands at 150 k-points): 25 s on 4 vCPUs (AMD EPYC).", "Together these used 9.9 vCPU-minutes."]}}